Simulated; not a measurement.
{"series": "A molecule breaks one of a surface atom's bonds (the proton's relay: none; the surface: Si(100)-(2×1), with one H on each dimer atom; the site: 1; the bond: to *SiH (a dimer bond); the atom's end groups: Cl; the atom's bonds to the solid: 3)", "what_changes": "the etchant", "about": "These values are gathered from the members' own records, and the series may have further members that aren't given here. A pair of members is compared in the methods that have both. The methods disagree on it if two put it in opposite orders, each by more than any stated margin, and it's otherwise too close to tell if one is within that margin. Signs are counted likewise. A percentage is null where the mean size is within the margin. Agreement between methods doesn't show that they're right.", "quantities": [{"quantity": "the barrier from the lowest earlier minimum on the surface to the saddle, in eV", "methods_and_checks": ["Plane-wave PAW DFT on slabs in VASP 6.6.1, with no zero-point terms. A learned potential proposed the structures, r²SCAN+rVV10 converged them, and any other method is a single point on those. Where 17 saddles from the same search were set against experiments, mostly for small molecules on silicon and metals, r²SCAN+rVV10's energy from the gas was off by 0.38 eV on average (70% of their mean size), and too low in 16. Against seven measured activation energies of eliminations from silanes, halodisilanes and germanes in the gas, r²SCAN+rVV10 with zero-point terms was off by 0.18 eV on average (8%), and missed our mark on the changes between like reactions (0.28 eV off, or about 100% of their mean size). On those molecules ωB97M-V (7%) and CCSD(T) (5%) met our marks. The highest step of one atom's removal didn't predict the measured activation energies of eight whole etches of Si and SiO₂, and missed our mark. Three of those, all by halogens or their atoms, had a stage for which no path to a stable product was found, and the other five were off by 0.8 eV on average (about 80%). These checks, and any counts of repeated searches, are from calculations in our DFT code, another code. The quickest 26 of 28 steps that were searched afresh in both codes had the same sort of outcome, though in one a search found only a part of the path. Their r²SCAN+rVV10 barriers and other energies differed by a mean 0.018 eV (under 2%), and by at most 0.05 eV but for two reaction energies (0.13 and 0.28 eV), whose searches probably found different products. The other 2 weren't compared. RPBE has no dispersion term, so can put a state that dispersion binds, as it does a large adsorbed molecule, far too high. The methods' agreement is therefore also counted without it. A value “on a cluster” is a hybrid's on the slab, corrected to the named method on a cluster that is cut from it, and so isn't independent of that hybrid's."], "members": [{"member": "HF", "note": "Its own record lists a doubt.", "r²SCAN+rVV10": 1.67, "HSE06-D3(BJ)": 1.78, "rev-vdW-DF2": 1.56, "RPBE": 1.74, "ωB97M-V on a cluster": 1.79}, {"member": "H₂O", "note": "Its own record lists a doubt.", "r²SCAN+rVV10": 1.39, "HSE06-D3(BJ)": 1.39, "rev-vdW-DF2": 1.33, "RPBE": 1.56}], "agreement": {"margin": 0.03, "all methods but RPBE and ωB97M-V on a cluster": {"on_each_member's_sign": {"agree": 2, "disagree": 0}, "on_each_pair's_order": {"agree": 1, "disagree": 0}}, "all methods": {"on_each_member's_sign": {"agree": 2, "disagree": 0}, "on_each_pair's_order": {"agree": 1, "disagree": 0}}, "HSE06-D3(BJ) against r²SCAN+rVV10": {"on_each_member's_sign": {"agree": 2, "disagree": 0}, "on_each_pair's_order": {"agree": 1, "disagree": 0}, "mean_difference": 0.055, "mean_absolute_difference_as_percent_of_the_mean_size": 3.6, "mean_absolute_difference_in_changes_between_members_as_percent_of_their_mean_size": 39.3}, "rev-vdW-DF2 against r²SCAN+rVV10": {"on_each_member's_sign": {"agree": 2, "disagree": 0}, "on_each_pair's_order": {"agree": 1, "disagree": 0}, "mean_difference": -0.085, "mean_absolute_difference_as_percent_of_the_mean_size": 5.6, "mean_absolute_difference_in_changes_between_members_as_percent_of_their_mean_size": 17.9}, "RPBE against r²SCAN+rVV10": {"on_each_member's_sign": {"agree": 2, "disagree": 0}, "on_each_pair's_order": {"agree": 1, "disagree": 0}, "mean_difference": 0.12, "mean_absolute_difference_as_percent_of_the_mean_size": 7.8, "mean_absolute_difference_in_changes_between_members_as_percent_of_their_mean_size": 35.7}}}, {"quantity": "the largest rise on the whole way from the reactants to the products, any desorption included, in eV", "methods_and_checks": ["Plane-wave PAW DFT on slabs in VASP 6.6.1, with no zero-point terms. A learned potential proposed the structures, r²SCAN+rVV10 converged them, and any other method is a single point on those. Where 17 saddles from the same search were set against experiments, mostly for small molecules on silicon and metals, r²SCAN+rVV10's energy from the gas was off by 0.38 eV on average (70% of their mean size), and too low in 16. Against seven measured activation energies of eliminations from silanes, halodisilanes and germanes in the gas, r²SCAN+rVV10 with zero-point terms was off by 0.18 eV on average (8%), and missed our mark on the changes between like reactions (0.28 eV off, or about 100% of their mean size). On those molecules ωB97M-V (7%) and CCSD(T) (5%) met our marks. The highest step of one atom's removal didn't predict the measured activation energies of eight whole etches of Si and SiO₂, and missed our mark. Three of those, all by halogens or their atoms, had a stage for which no path to a stable product was found, and the other five were off by 0.8 eV on average (about 80%). These checks, and any counts of repeated searches, are from calculations in our DFT code, another code. The quickest 26 of 28 steps that were searched afresh in both codes had the same sort of outcome, though in one a search found only a part of the path. Their r²SCAN+rVV10 barriers and other energies differed by a mean 0.018 eV (under 2%), and by at most 0.05 eV but for two reaction energies (0.13 and 0.28 eV), whose searches probably found different products. The other 2 weren't compared. RPBE has no dispersion term, so can put a state that dispersion binds, as it does a large adsorbed molecule, far too high. The methods' agreement is therefore also counted without it. A value “on a cluster” is a hybrid's on the slab, corrected to the named method on a cluster that is cut from it, and so isn't independent of that hybrid's."], "members": [{"member": "HF", "note": "Its own record lists a doubt.", "r²SCAN+rVV10": 1.67, "HSE06-D3(BJ)": 1.78, "rev-vdW-DF2": 1.56, "RPBE": 1.74, "ωB97M-V on a cluster": 1.79}, {"member": "H₂O", "note": "Its own record lists a doubt.", "r²SCAN+rVV10": 1.39, "HSE06-D3(BJ)": 1.39, "rev-vdW-DF2": 1.33, "RPBE": 1.69}], "agreement": {"margin": 0.03, "all methods but RPBE and ωB97M-V on a cluster": {"on_each_member's_sign": {"agree": 2, "disagree": 0}, "on_each_pair's_order": {"agree": 1, "disagree": 0}}, "all methods": {"on_each_member's_sign": {"agree": 2, "disagree": 0}, "on_each_pair's_order": {"agree": 1, "disagree": 0}}, "HSE06-D3(BJ) against r²SCAN+rVV10": {"on_each_member's_sign": {"agree": 2, "disagree": 0}, "on_each_pair's_order": {"agree": 1, "disagree": 0}, "mean_difference": 0.055, "mean_absolute_difference_as_percent_of_the_mean_size": 3.6, "mean_absolute_difference_in_changes_between_members_as_percent_of_their_mean_size": 39.3}, "rev-vdW-DF2 against r²SCAN+rVV10": {"on_each_member's_sign": {"agree": 2, "disagree": 0}, "on_each_pair's_order": {"agree": 1, "disagree": 0}, "mean_difference": -0.085, "mean_absolute_difference_as_percent_of_the_mean_size": 5.6, "mean_absolute_difference_in_changes_between_members_as_percent_of_their_mean_size": 17.9}, "RPBE against r²SCAN+rVV10": {"on_each_member's_sign": {"agree": 2, "disagree": 0}, "on_each_pair's_order": {"agree": 1, "disagree": 0}, "mean_difference": 0.185, "mean_absolute_difference_as_percent_of_the_mean_size": 12.1, "mean_absolute_difference_in_changes_between_members_as_percent_of_their_mean_size": 82.1}}}, {"quantity": "the saddle's energy from the gas, in eV", "methods_and_checks": ["Plane-wave PAW DFT on slabs in VASP 6.6.1, with no zero-point terms. A learned potential proposed the structures, r²SCAN+rVV10 converged them, and any other method is a single point on those. Where 17 saddles from the same search were set against experiments, mostly for small molecules on silicon and metals, r²SCAN+rVV10's energy from the gas was off by 0.38 eV on average (70% of their mean size), and too low in 16. Against seven measured activation energies of eliminations from silanes, halodisilanes and germanes in the gas, r²SCAN+rVV10 with zero-point terms was off by 0.18 eV on average (8%), and missed our mark on the changes between like reactions (0.28 eV off, or about 100% of their mean size). On those molecules ωB97M-V (7%) and CCSD(T) (5%) met our marks. The highest step of one atom's removal didn't predict the measured activation energies of eight whole etches of Si and SiO₂, and missed our mark. Three of those, all by halogens or their atoms, had a stage for which no path to a stable product was found, and the other five were off by 0.8 eV on average (about 80%). These checks, and any counts of repeated searches, are from calculations in our DFT code, another code. The quickest 26 of 28 steps that were searched afresh in both codes had the same sort of outcome, though in one a search found only a part of the path. Their r²SCAN+rVV10 barriers and other energies differed by a mean 0.018 eV (under 2%), and by at most 0.05 eV but for two reaction energies (0.13 and 0.28 eV), whose searches probably found different products. The other 2 weren't compared. RPBE has no dispersion term, so can put a state that dispersion binds, as it does a large adsorbed molecule, far too high. The methods' agreement is therefore also counted without it. A value “on a cluster” is a hybrid's on the slab, corrected to the named method on a cluster that is cut from it, and so isn't independent of that hybrid's."], "members": [{"member": "HF", "note": "Its own record lists a doubt.", "r²SCAN+rVV10": 1.31, "HSE06-D3(BJ)": 1.48, "rev-vdW-DF2": 1.24, "RPBE": 1.73, "ωB97M-V on a cluster": 1.5}, {"member": "H₂O", "note": "Its own record lists a doubt.", "r²SCAN+rVV10": 1.08, "HSE06-D3(BJ)": 1.12, "rev-vdW-DF2": 1.05, "RPBE": 1.69, "ωB97M-V on a cluster": 1.15}], "agreement": {"margin": 0.03, "all methods but RPBE and ωB97M-V on a cluster": {"on_each_member's_sign": {"agree": 2, "disagree": 0}, "on_each_pair's_order": {"agree": 1, "disagree": 0}}, "all methods": {"on_each_member's_sign": {"agree": 2, "disagree": 0}, "on_each_pair's_order": {"agree": 1, "disagree": 0}}, "HSE06-D3(BJ) against r²SCAN+rVV10": {"on_each_member's_sign": {"agree": 2, "disagree": 0}, "on_each_pair's_order": {"agree": 1, "disagree": 0}, "mean_difference": 0.105, "mean_absolute_difference_as_percent_of_the_mean_size": 8.8, "mean_absolute_difference_in_changes_between_members_as_percent_of_their_mean_size": 56.5}, "rev-vdW-DF2 against r²SCAN+rVV10": {"on_each_member's_sign": {"agree": 2, "disagree": 0}, "on_each_pair's_order": {"agree": 1, "disagree": 0}, "mean_difference": -0.05, "mean_absolute_difference_as_percent_of_the_mean_size": 4.2, "mean_absolute_difference_in_changes_between_members_as_percent_of_their_mean_size": 17.4}, "RPBE against r²SCAN+rVV10": {"on_each_member's_sign": {"agree": 2, "disagree": 0}, "on_each_pair's_order": {"agree": 1, "disagree": 0}, "mean_difference": 0.515, "mean_absolute_difference_as_percent_of_the_mean_size": 43.1, "mean_absolute_difference_in_changes_between_members_as_percent_of_their_mean_size": 82.6}, "ωB97M-V on a cluster against r²SCAN+rVV10": {"on_each_member's_sign": {"agree": 2, "disagree": 0}, "on_each_pair's_order": {"agree": 1, "disagree": 0}, "mean_difference": 0.13, "mean_absolute_difference_as_percent_of_the_mean_size": 10.9, "mean_absolute_difference_in_changes_between_members_as_percent_of_their_mean_size": 52.2}}}, {"quantity": "the adsorption energy, in eV", "methods_and_checks": ["Plane-wave PAW DFT on slabs in VASP 6.6.1, with no zero-point terms. A learned potential proposed the structures, r²SCAN+rVV10 converged them, and any other method is a single point on those. Where 17 saddles from the same search were set against experiments, mostly for small molecules on silicon and metals, r²SCAN+rVV10's energy from the gas was off by 0.38 eV on average (70% of their mean size), and too low in 16. Against seven measured activation energies of eliminations from silanes, halodisilanes and germanes in the gas, r²SCAN+rVV10 with zero-point terms was off by 0.18 eV on average (8%), and missed our mark on the changes between like reactions (0.28 eV off, or about 100% of their mean size). On those molecules ωB97M-V (7%) and CCSD(T) (5%) met our marks. The highest step of one atom's removal didn't predict the measured activation energies of eight whole etches of Si and SiO₂, and missed our mark. Three of those, all by halogens or their atoms, had a stage for which no path to a stable product was found, and the other five were off by 0.8 eV on average (about 80%). These checks, and any counts of repeated searches, are from calculations in our DFT code, another code. The quickest 26 of 28 steps that were searched afresh in both codes had the same sort of outcome, though in one a search found only a part of the path. Their r²SCAN+rVV10 barriers and other energies differed by a mean 0.018 eV (under 2%), and by at most 0.05 eV but for two reaction energies (0.13 and 0.28 eV), whose searches probably found different products. The other 2 weren't compared. RPBE has no dispersion term, so can put a state that dispersion binds, as it does a large adsorbed molecule, far too high. The methods' agreement is therefore also counted without it. A value “on a cluster” is a hybrid's on the slab, corrected to the named method on a cluster that is cut from it, and so isn't independent of that hybrid's."], "members": [{"member": "HF", "note": "Its own record lists a doubt.", "r²SCAN+rVV10": -0.36, "HSE06-D3(BJ)": -0.3, "rev-vdW-DF2": -0.32, "RPBE": -0.01, "ωB97M-V on a cluster": -0.29}, {"member": "H₂O", "note": "Its own record lists a doubt.", "r²SCAN+rVV10": -0.31, "HSE06-D3(BJ)": -0.27, "rev-vdW-DF2": -0.28, "RPBE": 0.13}], "agreement": {"margin": 0.03, "all methods but RPBE and ωB97M-V on a cluster": {"on_each_member's_sign": {"agree": 2, "disagree": 0}, "on_each_pair's_order": {"agree": 0, "disagree": 0, "too_close_to_tell": 1}}, "all methods": {"on_each_member's_sign": {"agree": 0, "disagree": 1, "too_close_to_tell": 1}, "on_each_pair's_order": {"agree": 0, "disagree": 0, "too_close_to_tell": 1}}, "HSE06-D3(BJ) against r²SCAN+rVV10": {"on_each_member's_sign": {"agree": 2, "disagree": 0}, "on_each_pair's_order": {"agree": 0, "disagree": 0, "too_close_to_tell": 1}, "mean_difference": 0.05, "mean_absolute_difference_as_percent_of_the_mean_size": 14.9, "mean_absolute_difference_in_changes_between_members_as_percent_of_their_mean_size": 40.0}, "rev-vdW-DF2 against r²SCAN+rVV10": {"on_each_member's_sign": {"agree": 2, "disagree": 0}, "on_each_pair's_order": {"agree": 1, "disagree": 0}, "mean_difference": 0.035, "mean_absolute_difference_as_percent_of_the_mean_size": 10.4, "mean_absolute_difference_in_changes_between_members_as_percent_of_their_mean_size": 20.0}, "RPBE against r²SCAN+rVV10": {"on_each_member's_sign": {"agree": 0, "disagree": 1, "too_close_to_tell": 1}, "on_each_pair's_order": {"agree": 1, "disagree": 0}, "mean_difference": 0.395, "mean_absolute_difference_as_percent_of_the_mean_size": 117.9, "mean_absolute_difference_in_changes_between_members_as_percent_of_their_mean_size": 180.0}}}, {"quantity": "the reaction energy, in eV", "methods_and_checks": ["Plane-wave PAW DFT on slabs in VASP 6.6.1, with no zero-point terms. A learned potential proposed the structures, r²SCAN+rVV10 converged them, and any other method is a single point on those. Where 17 saddles from the same search were set against experiments, mostly for small molecules on silicon and metals, r²SCAN+rVV10's energy from the gas was off by 0.38 eV on average (70% of their mean size), and too low in 16. Against seven measured activation energies of eliminations from silanes, halodisilanes and germanes in the gas, r²SCAN+rVV10 with zero-point terms was off by 0.18 eV on average (8%), and missed our mark on the changes between like reactions (0.28 eV off, or about 100% of their mean size). On those molecules ωB97M-V (7%) and CCSD(T) (5%) met our marks. The highest step of one atom's removal didn't predict the measured activation energies of eight whole etches of Si and SiO₂, and missed our mark. Three of those, all by halogens or their atoms, had a stage for which no path to a stable product was found, and the other five were off by 0.8 eV on average (about 80%). These checks, and any counts of repeated searches, are from calculations in our DFT code, another code. The quickest 26 of 28 steps that were searched afresh in both codes had the same sort of outcome, though in one a search found only a part of the path. Their r²SCAN+rVV10 barriers and other energies differed by a mean 0.018 eV (under 2%), and by at most 0.05 eV but for two reaction energies (0.13 and 0.28 eV), whose searches probably found different products. The other 2 weren't compared. RPBE has no dispersion term, so can put a state that dispersion binds, as it does a large adsorbed molecule, far too high. The methods' agreement is therefore also counted without it. A value “on a cluster” is a hybrid's on the slab, corrected to the named method on a cluster that is cut from it, and so isn't independent of that hybrid's."], "members": [{"member": "HF", "note": "Its own record lists a doubt.", "r²SCAN+rVV10": -1.31, "HSE06-D3(BJ)": -1.12, "rev-vdW-DF2": -1.16, "RPBE": -0.64, "ωB97M-V on a cluster": -1.37}, {"member": "H₂O", "note": "Its own record lists a doubt.", "r²SCAN+rVV10": -0.89, "HSE06-D3(BJ)": -0.76, "rev-vdW-DF2": -0.77, "RPBE": -0.13, "ωB97M-V on a cluster": -0.98}], "agreement": {"margin": 0.03, "all methods but RPBE and ωB97M-V on a cluster": {"on_each_member's_sign": {"agree": 2, "disagree": 0}, "on_each_pair's_order": {"agree": 1, "disagree": 0}}, "all methods": {"on_each_member's_sign": {"agree": 2, "disagree": 0}, "on_each_pair's_order": {"agree": 1, "disagree": 0}}, "HSE06-D3(BJ) against r²SCAN+rVV10": {"on_each_member's_sign": {"agree": 2, "disagree": 0}, "on_each_pair's_order": {"agree": 1, "disagree": 0}, "mean_difference": 0.16, "mean_absolute_difference_as_percent_of_the_mean_size": 14.5, "mean_absolute_difference_in_changes_between_members_as_percent_of_their_mean_size": 14.3}, "rev-vdW-DF2 against r²SCAN+rVV10": {"on_each_member's_sign": {"agree": 2, "disagree": 0}, "on_each_pair's_order": {"agree": 1, "disagree": 0}, "mean_difference": 0.135, "mean_absolute_difference_as_percent_of_the_mean_size": 12.3, "mean_absolute_difference_in_changes_between_members_as_percent_of_their_mean_size": 7.1}, "RPBE against r²SCAN+rVV10": {"on_each_member's_sign": {"agree": 2, "disagree": 0}, "on_each_pair's_order": {"agree": 1, "disagree": 0}, "mean_difference": 0.715, "mean_absolute_difference_as_percent_of_the_mean_size": 65.0, "mean_absolute_difference_in_changes_between_members_as_percent_of_their_mean_size": 21.4}, "ωB97M-V on a cluster against r²SCAN+rVV10": {"on_each_member's_sign": {"agree": 2, "disagree": 0}, "on_each_pair's_order": {"agree": 1, "disagree": 0}, "mean_difference": -0.075, "mean_absolute_difference_as_percent_of_the_mean_size": 6.8, "mean_absolute_difference_in_changes_between_members_as_percent_of_their_mean_size": 7.1}}}]}